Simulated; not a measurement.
{"formula": "Zr2TiPtN", "space_group": "P4/mmm", "property": "Bader charges", "method": {"name": "r²SCAN, with Bader's analysis of the density", "program": "our DFT code", "known_error": "In our tests on over 100 crystals, our DFT code's and VASP's mean charges of an element differed by 0.01 e in the median, and by about 0.3 e at most, in perchlorates, where our DFT code's match a calculation with all the electrons."}, "notes": ["A Bader charge is not an oxidation state: in a salt it's usually smaller, and in an alloy it also counts how the atoms share the space.", "Our own script averages the atoms' charges, and gives any maximum of the density on a bond between two like atoms of a non-metal or metalloid to those atoms.", "Electrons between the atoms, as in an electride, count as an atom's unless the density has a maximum there.", "The values leave out spin–orbit coupling.", "The remaining notes are on the crystal's structure and ground state.", "r²SCAN can give a metal moments that are too large, or that the real one lacks, and can choose the wrong order."], "structure": {"cell": {"a": 4.447, "c": 4.046}, "sites": [["Zr", "2e", 0, 0.5, 0.5], ["Ti", "1a", 0, 0, 0], ["Pt", "1c", 0.5, 0.5, 0], ["N", "1b", 0, 0, 0.5]], "relaxed_in": "r²SCAN", "starting_structure": "a calculated one from the Alexandria database"}, "values": {"mean_charges_e": {"Zr": 1.66, "Ti": 1.33, "Pt": -2.63, "N": -2.04}, "mean_basin_volumes_Å3": {"Zr": 13.5, "Ti": 11.0, "Pt": 30.5, "N": 11.5}}, "ground_state": {"method": "r²SCAN", "program": "our DFT code", "energy_above_hull_meV_per_atom": 87, "magnetic_order": "ferromagnetic"}, "run_times": {"this_property": ["Our DFT code, r²SCAN single point with Bader charges (5 atoms, 1,024 k-points, spin-polarised): 43 s on 4 vCPUs (AMD EPYC)."]}}